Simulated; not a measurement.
{"material": "amorphous Si₄₂Ti₃₂Ge₂₆ oxide", "nominal_atomic_percent": {"Ge": 8.67, "O": 66.67, "Si": 14.0, "Ti": 10.67}, "how_its_cells_were_made": "The learned potential PET-MAD-S 1.6 cooled 6 melts of about 100 atoms (starting temperature 3900 to 4200 K) at 86 to 93 K/ps, with its pressure corrected to DFT's, to 45% of their starting temperature, and then to 300 K in a few ps. VASP, in r²SCAN+rVV10 without spin, then relaxed each glass's atoms and volume at 0 K. Springs kept the hot anions from pairing. So fast a quench leaves more disorder than a real glass has, and the composition may really crystallise or unmix.", "cell": "Number 1 of 6. One cell's values scatter about the glass's.", "atoms_in_the_cell": {"Ge": 9, "O": 68, "Si": 14, "Ti": 11}, "structure": {"method": "A learned potential's quench, last relaxed in r²SCAN+rVV10 by our DFT code.", "cubic_cell_side_angstrom": 11.421, "positions_angstrom": {"Ge": [[3.24, 7.96, 10.54], [8.66, 10.0, 8.33], [3.12, 1.05, 8.94], [8.76, 1.56, 0.51], [0.6, 8.67, 1.08], [7.23, 3.24, 2.58], [5.06, 5.37, 10.06], [7.59, 1.32, 9.08], [7.72, 5.39, 7.06]], "O": [[8.97, 1.3, 6.09], [4.87, 8.36, 2.19], [9.46, 3.16, 11.22], [3.15, 4.17, 1.56], [10.19, 5.42, 3.01], [3.93, 6.13, 6.19], [7.41, 8.21, 0.79], [5.1, 7.97, 4.83], [1.59, 0.63, 8.13], [6.4, 6.47, 10.49], [8.32, 8.44, 9.06], [7.16, 8.73, 3.38], [8.74, 10.3, 1.85], [9.23, 5.08, 6.13], [10.53, 3.27, 4.98], [0.44, 7.28, 2.13], [0.3, 10.03, 2.13], [0.13, 9.03, 8.7], [9.04, 2.32, 8.75], [9.82, 10.7, 9.45], [2.35, 2.46, 4.26], [11.37, 1.83, 9.94], [0.07, 4.53, 1.06], [0.65, 0.59, 5.65], [10.83, 8.78, 11.19], [3.17, 1.07, 6.23], [7.71, 3.22, 4.25], [7.51, 1.16, 10.81], [9.34, 6.15, 11.24], [7.94, 1.74, 2.03], [10.74, 7.1, 4.67], [9.37, 7.85, 2.43], [11.23, 1.32, 3.11], [10.17, 0.65, 0.79], [8.06, 4.48, 1.7], [8.99, 10.05, 6.61], [9.75, 10.87, 4.25], [2.18, 8.41, 0.41], [7.36, 11.14, 8.44], [7.24, 3.72, 6.82], [4.94, 8.21, 7.46], [5.08, 3.99, 11.13], [1.09, 1.93, 0.88], [8.25, 5.74, 8.68], [4.79, 8.6, 10.92], [6.66, 6.52, 6.31], [2.59, 1.26, 10.56], [0.79, 6.55, 9.44], [1.06, 5.09, 5.13], [5.2, 5.92, 1.39], [4.36, 3.37, 5.93], [7.25, 11.35, 4.86], [6.18, 2.04, 8.44], [5.35, 4.94, 8.41], [4.14, 11.05, 8.82], [2.61, 8.47, 8.99], [3.7, 2.62, 8.46], [5.21, 10.76, 6.29], [1.75, 4.16, 10.4], [5.54, 3.42, 2.32], [4.99, 1.38, 4.46], [1.75, 4.72, 7.83], [5.09, 10.36, 3.72], [1.35, 7.29, 6.98], [10.85, 4.27, 9.16], [0.74, 10.9, 10.71], [3.55, 6.23, 10.31], [2.47, 10.07, 6.62]], "Si": [[5.64, 11.36, 4.86], [5.55, 8.83, 3.56], [1.88, 0.17, 6.6], [1.01, 1.07, 10.92], [5.16, 7.18, 6.23], [1.19, 7.83, 8.49], [0.94, 4.93, 9.23], [10.21, 2.9, 9.72], [8.16, 8.85, 2.11], [10.57, 7.04, 3.07], [4.73, 4.38, 1.28], [8.75, 11.2, 5.45], [11.09, 9.89, 10.02], [3.69, 2.14, 5.12]], "Ti": [[9.7, 4.87, 1.01], [10.32, 11.13, 2.49], [8.15, 6.91, 10.03], [8.7, 3.03, 5.69], [1.61, 3.67, 0.71], [5.66, 7.61, 0.77], [0.53, 2.01, 4.5], [2.16, 5.76, 6.42], [5.15, 3.28, 7.62], [10.69, 5.25, 4.91], [4.13, 9.89, 7.42]]}}, "density": {"method": "The volume that VASP's r²SCAN+rVV10 gave after the learned potential's quench.", "known_error": "It was 4% from the measured density (root mean square) in 45 oxide glasses and dense films.", "g_per_cm3": 2.97}, "thermal_conductivity": {"method": "Calculated by the harmonic theory of Allen and Feldman, in r²SCAN+rVV10 without spin, by our plane-wave PAW DFT code. That relaxed the cell's atoms again at its volume, to 0.003 eV/Å, and found its force constants by perturbation theory, at 500 eV and Γ. They were interpolated to 4×4×4 wavevectors, with the long-ranged forces of the Born charges. A mode's diffusivity sums its couplings to the others by the heat flux, and we gave that sum's delta function a Gaussian's standard deviation of 1.3 meV, which is four spacings of the lower half of the modes. The modes have Bose–Einstein statistics, and the structure is frozen at every temperature. Anharmonicity, the long free paths of sound waves, any electrons' heat and a film's interfaces are left out.", "known_error": "It usually reads low, and it failed its check on films. For about 55 bulk oxide glasses at room temperature, it gave a median 0.8 of the measured value, and 0.65 to 1.1 for eight in ten. About a quarter of those were measured as diffusivities, which we multiplied by our own heat capacities. For 19 oxide and nitride films the median was 0.8 too, but that range was 0.5 to 1.6, and it predicted the changes between one laboratory's films no better than assuming none. In–Zn and In–Ga–Zn oxides read 0.45 to 0.75, and no oxide of Hf or Zr could be checked. Other temperatures are nearly unchecked, and the cold values can be much lower still, as Si₃N₄'s was at 100 K.", "at_300_k_w_per_m_k": 0.687, "along_x_y_and_z_at_300_k_w_per_m_k": [0.694, 0.726, 0.639], "by_temperature_w_per_m_k": {"100 K": 0.381, "150 K": 0.502, "200 K": 0.583, "250 K": 0.642, "300 K": 0.687, "400 K": 0.748, "500 K": 0.787, "600 K": 0.813}}, "dielectric_response": {"method": "Perturbation theory in r²SCAN+rVV10 by our DFT code, on a shifted 2×2×2 mesh, with the ions' part from the harmonic modes at Γ. One soft mode can dominate that part in a cell.", "known_error": "These weren't themselves checked against measurements. In 356 oxide cells both constants were a median 2% above those of a method in VASP, whose static constant erred by about 25% against measured oxides. That one was 1.6 to 1.8 times too high for five of nine films with much La or Zr, and only 0.4 to 0.6 of the four highest measured constants, those of Nb₂O₅, SrTa₂O₆, LaLuO₃ and a bismuth borate.", "electronic_dielectric_constant": 2.92, "static_dielectric_constant": 6.82, "mean_born_charges_e": {"Ge": 3.56, "O": -1.87, "Si": 3.48, "Ti": 4.2}}, "run_times": ["r²SCAN+rVV10 relaxation, perturbation theory with a field and Allen–Feldman sums in our DFT code (102 atoms): 755 s on 16 vCPUs (AMD EPYC)."]}